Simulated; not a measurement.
{"formula": "Ba2Rh4Sn3Sb", "space_group": "P-4m2", "property": "Mössbauer parameters", "of": {"nucleus": "121Sb"}, "method": {"name": "r²SCAN", "program": "dft", "known_error": "In our tests its isomer shifts missed 16 measured ones by 0.5 mm/s on average, and its quadrupole couplings missed 83 measured ones of various elements, three of them Sb's, by 10% in the median."}, "notes": ["The parameters are for atoms at rest. Velocities are for the γ ray of 37.13 keV. The coupling is eQVzz, for the ground level's tabulated quadrupole moment Q of −543 mb (Stone, IAEA, INDC(NDS)-0833, 2021).", "The hyperfine field rests on the calculated magnetic order, leaves out its orbital and dipolar parts, and isn't given as a value. At Sb in Pd₂MnSb it was 15% too large (Phys. Rev. C 13, OSTI 7362589).", "The isomer shift is against InSb, from the density at the nucleus by a straight line that is fitted to the measured shifts of 16 sites. In our tests that line put InSb itself at +0.47 mm/s, and not at zero. How well it ranks similar crystals hasn't been tested.", "Spin–orbit coupling is left out, which can move the gradients at and beside Sn and Sb. In our tests it moved some heavy elements' by next to nothing, and Bi's in Bi₂Se₃ by over half.", "The gradients are those of the magnetic state, whose order, uneven filling of the orbitals or slight distortion can give a site a gradient or an asymmetry that the structure's symmetry forbids."], "caution": "The crystal's structure or ground state is in some doubt; see the notes after the results.", "structure": {"cell": {"a": 4.688, "c": 10.609}, "sites": [["Ba", "2g", 0, 0.5, 0.2455], ["Rh", "1a", 0, 0, 0], ["Rh", "1b", 0.5, 0.5, 0], ["Rh", "2g", 0, 0.5, 0.6226], ["Sn", "1c", 0.5, 0.5, 0.5], ["Sn", "2g", 0, 0.5, 0.879], ["Sb", "1d", 0, 0, 0.5]], "relaxed_in": "r²SCAN", "starting_structure": "a calculated one from the Alexandria database"}, "values": {"sites": {"Sb": {"isomer_shift_mm_per_s": 1.04, "quadrupole_coupling_mm_per_s": 6.79, "Vzz_1e21_V_per_m2": -15.5, "asymmetry": 0, "Vzz_axis": "along c", "contact_hyperfine_field_T": null}}}, "ground_state": {"method": "r²SCAN", "program": "dft", "energy_above_hull_meV_per_atom": 39, "magnetic_order": "ferromagnetic", "kind_of_order_is_decided_in_this_method": false}, "notes_on_the_results": {"notes": ["At Sb the calculation gives a contact hyperfine field of −0.2 T, counted as positive along the crystal's net spin moment.", "By Löwdin's projections, Sb's valence shell holds 1.52 s and 3.28 p electrons, of which the p orbital along the axis of Vzz holds 1.20 electrons, and the two across it 1.04 each on average. These counts move charge from anions to cations, so they compare only between sites with like neighbours, and to about 0.03 electron. In our tests an imbalance of under 0.2 electron followed the gradient poorly. In a few test crystals an s electron was worth about −19 mm/s of shift, and a p electron +1.", "The remaining notes are on the crystal's structure and ground state.", "The magnetic order is undecided, since the lowest states are too close to rank with confidence. DFT often gives a metal weak moments that the real one lacks, so this one's may not be real."]}, "run_times": {"this_property": ["r²SCAN single point with electric field gradients, 2 runs (10 atoms, spin-polarised): 64 s (784 k-points) and 80 s (1,690 k-points) on 16 vCPUs (AMD EPYC).", "r²SCAN single point (10 atoms, 384 k-points, spin-polarised): 49 s on 16 vCPUs (AMD EPYC).", "Together these used 51 vCPU-minutes."]}}